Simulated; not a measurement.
{"formula": "FePd8In2", "space_group": "Immm", "property": "band gap", "method": {"name": "HSE06, without phonons or spin–orbit coupling", "program": "dft", "known_error": "In our tests HSE06 closed several narrow gaps, of up to 0.3 eV, and an optical one of 0.75 eV. A zero can also be false where the real crystal has a lower symmetry."}, "notes": ["The remaining notes are on the crystal's structure and ground state.", "r²SCAN puts the magnetic metals Cr, Fe and Co too low in energy beside many of their compounds, so one that has been made can seem unstable, most of all where that element is among its competing phases.", "r²SCAN can give a metal moments that are too large, or that the real one lacks, and can choose the wrong order."], "caution": "The crystal's structure or ground state is in some doubt; see the notes after the results.", "values": {"band_gap_eV": 0.0}, "structure": {"cell": {"a": 3.99, "b": 7.593, "c": 11.86}, "sites": [["Fe", "2a", 0, 0, 0], ["Pd", "4h", 0, 0.2526, 0.5], ["Pd", "4j", 0.5, 0, 0.1631], ["Pd", "8l", 0, 0.2497, 0.1625], ["In", "4i", 0, 0, 0.3376]], "relaxed_in": "r²SCAN", "starting_structure": "a calculated one from the Alexandria database"}, "ground_state": {"method": "r²SCAN", "program": "dft", "energy_above_hull_meV_per_atom": 91, "band_gap_eV": 0.0, "magnetic_order": "antiferromagnetic", "kind_of_order_is_decided_in_this_method": false}, "notes_on_the_results": {"notes": ["The remaining notes are on the crystal's structure and ground state.", "The magnetic order is undecided, since the lowest states are too close to rank with confidence."]}, "run_times": {"this_property": ["HSE06 single point with band energies (22 atoms, 48 k-points, bands at 7 k-points, spin-polarised): 3.3 min on 32 vCPUs (Intel Xeon).", "HSE06 single point (22 atoms, 48 k-points, spin-polarised): 3.0 min on 16 vCPUs (Intel Xeon).", "Together these used 2.5 vCPU-hours."]}}